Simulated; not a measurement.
{"property": "migration barrier of a dopant or an impurity", "host": "La2O3", "host_structure": "hexagonal", "guest": "Mo", "defect": "interstitial Mo", "charge": 2, "unpaired_electrons": 0, "choice_of_charge": "A rough first look in r²SCAN tried the charges +6, +5, +4, +3 and +2. This one was taken as the lowest of those over part of the gap. It needn't be the stable one at a given Fermi level.", "definition": "The highest point of the lowest path that was found on which the guest can travel without end in at least one direction, counted from the defect's lowest form (a form is a relaxed local minimum), at a fixed charge and spin. As for diffusion in equilibrium, the path needn't pass through that form, though a guest that starts there has to get out of it first. The guest may take a host atom's site while that atom stays beside it (within 3.3 Å for the lowest form, unless the path has a lower one, and about 4.7 Å on the way, or 0.3 Å more in the larger cell). It leaves out the energy to form the defect, and any trapping at others.", "method": "Plane-wave PAW DFT in our DFT code, on the host's r²SCAN lattice, with the supercell fixed and all atoms free. Forms were relaxed from many starts and joined by climbing-image elastic bands, in r²SCAN at 420 eV, in 90 sites with one mean-value k-point. The search then went on from its low forms and hops in 240 sites with the Γ point. In all it took 292 relaxations and 233 bands in r²SCAN. r²SCAN's barrier is from single points on the deciding structures, at 520 eV with one mean-value k-point. HSE06's adds to each of those the change from r²SCAN to HSE06 in the 90-site cell, where both relaxed the forms and the bands. HSE06 had no search of its own. The barrier has no spin polarisation. Single points at 420 eV, with the searches' k-points, then tested the lowest form and the highest saddle against r²SCAN's triplet and, if that lay under 2.5 eV above, against a start with opposite spins. Warnings about magnetism can come from those. A charged cell has a uniform background, and no correction, which would nearly cancel in a barrier. There is no zero-point, thermal, spin–orbit or added dispersion term.", "known_errors": "Against measured barriers of interstitials, r²SCAN missed 13 in covalent semiconductors, mostly silicon, by 0.11 eV on average (at worst 0.75 too low); 5 of H, Li and He in TiO₂, SnO₂ and In₂O₃ by 0.42 eV on average (at worst 1.15 too low); and 10 loosely measured ones, most in nitrides, by 0.43 eV on average (at worst 1.15 too low). HSE06 did about as well. None was of a halogen or in HfO₂, ZrO₂ or Al₂O₃, and a measured barrier can include trapping or be along a harder direction. The search can miss a lower form or path. A second one, with other random starts and twice the effort, moved 3 of 97 barriers by over 0.1 eV. VASP, on the same structures, came within 0.02 eV of 18 r²SCAN barriers of closed-shell defects in hosts with a gap, on average, and 0.11 at worst.", "doubts": ["Some of these results are doubtful; see the notes after them."], "migration_barrier_eV": {"r2SCAN": 2.87, "HSE06": 2.81}, "r2SCAN_barrier_is_for_travel": "within the (0 0 1) plane", "directions": {"about": "These are r²SCAN's as relaxed, and those by extent count from form A. Directions and planes are in the conventional cell, and stand for their equivalents, which together may span more dimensions than one path does. All but the lowest had a lighter search, and so are upper bounds.", "r2SCAN_barriers_by_extent_of_travel_eV": {"within the (0 0 1) plane": 2.87, "in all three dimensions": 3.54}}, "path": {"about": "Structures and energies here are r²SCAN's as relaxed, before the final single points, and energies count from form A. A letter stands for all of a form's copies by symmetry, and a hop may be taken either way. Up to five of the lowest forms are listed, with those on the path. Other atoms than those named may lie well off their sites.", "forms": {"A": {"r2SCAN_energy_eV": 0.0, "is": "Mo between the sites. Nearest to the guest are 7 O at 2.24 to 2.27 Å."}, "B": {"r2SCAN_energy_eV": 1.75, "is": "Mo between the sites. Nearest to the guest are 3 O at 1.86 to 2.02 Å."}, "C": {"r2SCAN_energy_eV": 1.85, "is": "Mo between the sites. Nearest to the guest are 2 O at 1.89 Å and 2 O at 2.15 Å."}, "D": {"r2SCAN_energy_eV": 2.01, "is": "Mo between the sites. Nearest to the guest are 4 O at 1.99 to 2.09 Å and 1 La at 2.28 Å."}, "E": {"r2SCAN_energy_eV": 2.03, "is": "Mo between the sites. Nearest to the guest are 4 O at 1.87 to 2.23 Å."}}, "hops": [{"hop": 1, "between": ["B", "A"], "largest_moves": "Mo by 1.1 Å", "r2SCAN_energies_along_it_eV": [1.75, 1.84, 2.12, 0.4, 0.0]}, {"hop": 2, "between": ["B", "D"], "largest_moves": "Mo by 1.2 Å", "r2SCAN_energies_along_it_eV": [1.75, 1.87, 2.16, 2.59, 2.87, 2.64, 2.24, 2.01], "is_the_highest": true, "its_moments_or_occupations_change_on_the_way": true}], "a_sequence_of_hops_that_repeats": [1, 2, 2, 1], "at_the_highest_saddle": "Nearest to the guest are 3 O at 1.81 to 2.02 Å."}, "other_spins_with_energies_over_this_lowest_form": [{"unpaired_electrons": 2, "lowest_form_eV": {"r2SCAN": 0.03, "HSE06": 0.03}, "top_of_its_path_eV": {"r2SCAN": 2.43, "HSE06": 2.43}}], "r2SCAN_as_relaxed_by_sites_in_the_supercell_eV": {"90": 2.86, "240": 2.87, "90, for the larger cell's form and saddle": 2.88}, "structures": {"about": "The cells are the host's r²SCAN ones. The atoms are those within 4.5 Å of the guest, in Å from it, as r²SCAN relaxed them. The saddle needn't lie beside the lowest form.", "space_group": "P-3m1 (164)", "conventional_cell_ang": [[3.936, 0.0, 0.0], [-1.968, 3.408, 0.0], [0.0, 0.0, 6.124]], "supercell_ang": [[15.743, 0.0, 0.0], [-7.872, 13.634, 0.0], [0.0, 0.0, 18.372]], "lowest_form": ["Mo 0.00 0.00 0.00", "O 0.00 2.15 0.63", "O -1.86 -1.08 0.63", "O 1.86 -1.08 0.63", "O 0.00 0.00 2.26", "O 0.00 -2.02 -1.03", "O -1.75 1.01 -1.03", "O 1.75 1.01 -1.03", "La -2.11 1.22 1.50", "La 2.11 1.22 1.50", "La 0.00 -2.43 1.50", "La -2.05 -1.18 -1.93", "La 0.00 2.37 -1.93", "La 2.05 -1.18 -1.93", "O 0.00 0.00 -3.41"], "highest_saddle": ["Mo 0.00 0.00 0.00", "O -1.33 0.84 0.89", "O 0.68 0.06 -1.82", "O 0.57 -1.82 0.66", "O 2.34 0.77 0.67", "La 0.93 -0.09 2.46", "La -1.65 1.06 -2.10", "La 0.54 -2.46 -1.84", "La 2.77 1.11 -1.73", "O -3.42 -0.02 -0.99", "O -1.40 3.14 -0.96", "O -1.30 -1.32 3.14", "La -3.48 -0.11 1.50", "O -1.61 -1.36 -3.21", "O 0.69 2.24 3.06", "O -1.33 -3.51 -0.93", "La -1.38 3.31 1.49", "La -1.34 -3.41 1.48", "O -3.34 -2.34 0.85", "O 0.61 2.49 -3.31", "O 2.59 3.29 -0.94", "O 2.80 -1.30 3.05", "O 2.47 -3.47 -0.95", "La -3.32 -2.34 -1.61", "La 2.53 3.25 1.47", "O 2.77 -1.33 -3.23"]}, "notes_on_the_results": {"doubts": ["The lowest form's or the saddle's largest moves, in the smaller cell and then in HSE06, add up to over 0.8 Å, so HSE06's value is less sure.", "If the spin changes on the way, to 2 unpaired electrons, the barrier in r²SCAN could be as low as 2.43 eV. The crossing between the spins wasn't calculated.", "If the spin changes on the way, to 2 unpaired electrons, the barrier in HSE06 could be as low as 2.43 eV. The crossing between the spins wasn't calculated."]}, "warnings_in_any_run_including_those_set_aside": {"cutoff_below_recommended": "The cutoff of 420 eV is below the recommended 500 eV.", "changed_orbitals": "An atom's p, d or f electrons moved to other orbitals or atoms between two SCF runs.", "neb_electronic_states": "The barrier may be based on energies from two different electronic states.", "neb_end_point": "The first end point is at least 1.512 eV higher than another geometry on the same side of the energy maximum, so the barrier from this end point is underestimated.", "changed_spin": "The magnetic moment of an atom or the cell changed by 0.5 Bohr magnetons between two SCF runs.", "lost_moment": "An atom or the cell lost its initial magnetic moment."}, "run_times": ["a first look at one charge, with several r²SCAN relaxations side by side, in our DFT code (91 atoms): 585 s on 16 vCPUs (AMD EPYC).", "a stretch of the search, which is many r²SCAN relaxations and elastic bands, in our DFT code, 19 runs (91 to 241 atoms): 583 to 8,952 s each on 16 vCPUs (AMD EPYC).", "r²SCAN single point, in our DFT code, 7 runs (91 atoms): 18 to 36 s each on 16 vCPUs (AMD EPYC).", "r²SCAN single point, at the higher cutoff and on the finer mesh, in our DFT code, 4 runs (241 atoms): 94 to 340 s each on 16 vCPUs (AMD EPYC).", "relaxations in r²SCAN and then in HSE06, in our DFT code, 2 runs (91 atoms): 105 to 519 s each on 16 vCPUs (AMD EPYC).", "elastic bands in r²SCAN and then in HSE06, with their ends' relaxations, in our DFT code, 2 runs (91 atoms): 1,308 to 1,889 s each on 16 vCPUs (AMD EPYC).", "HSE06 single point, in our DFT code, 2 runs (91 atoms): 82 to 252 s each on 16 vCPUs (AMD EPYC).", "r²SCAN single points that test a closed shell against spin-polarised states, in our DFT code (241 atoms): 583 s on 16 vCPUs (AMD EPYC).", "r²SCAN and HSE06 single points that test a closed shell against spin-polarised states, in our DFT code, 2 runs (91 atoms): 761 to 832 s each on 16 vCPUs (AMD EPYC).", "a stretch of the search, which is many r²SCAN relaxations and elastic bands, in our DFT code, 4 runs (241 atoms): 2,533 to 7,075 s each on 32 vCPUs (AMD EPYC).", "elastic bands in r²SCAN and then in HSE06, with their ends' relaxations, in our DFT code (91 atoms): 1,987 s on 32 vCPUs (AMD EPYC)."]}